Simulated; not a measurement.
{"formula": "CoGaIO6", "space_group": "P-31c", "property": "relaxed structure and formation energy", "method": {"name": "r²SCAN", "program": "dft", "known_error": "On oxides and halides in our tests, it missed measured formation enthalpies by 0.07 eV per atom and volumes by 1% on average. Its competing phases and elements may have used any of our builds. Put on one zero, their energies agreed within 0.13 meV per atom in nine of ten, but about one magnetic run in fifty ended in another state."}, "notes": ["A learned potential took the relaxation's first steps, and DFT finished it. No distortion of lower symmetry was looked for, except any that an order of spins or orbitals brings, so the crystal may be unstable against one.", "The values with spin–orbit coupling rest on a further run, with no atom moved and the spins started along c. All the others leave it out.", "The hull is built from a list of measured and predicted phases of these elements, in the same method. Most of those were relaxed by a learned potential and then loosely by DFT, which in a few left the potential's cell as it was.", "In our tests the cohesive energies of 22 transition metals missed by 0.4 eV per atom on average, and a compound carries its elements' errors in proportion.", "Our list of phases has no other structure of this formula, so none was compared.", "r²SCAN can choose the wrong magnetic order, or give one to a crystal that really has none."], "caution": "Some of these results are doubtful; see the notes after them.", "structure": {"cell": {"a": 5.022, "c": 8.902}, "sites": [["Co", "2b", 0, 0, 0], ["Ga", "2c", "1/3", "2/3", 0.25], ["I", "2d", "2/3", "1/3", 0.25], ["O", "12i", 0.0127, 0.3596, 0.6328]], "relaxed_in": "r²SCAN", "before_relaxation": {"source": "a calculated one from the Alexandria database", "space_group": "P-31c", "cell": {"a": 5.086, "c": 9.072}, "sites": [["Co", "2b", 0, 0, 0], ["Ga", "2c", "1/3", "2/3", 0.25], ["I", "2d", "2/3", "1/3", 0.25], ["O", "12i", 0.0132, 0.361, 0.6331]]}}, "values": {"formation_energy_eV_per_atom": -0.974, "energy_above_hull_meV_per_atom": 86, "cohesive_energy_eV_per_atom": 3.85, "band_gap_eV": 1.25, "gap_is_direct": false, "least_direct_gap_eV": 1.26, "density_g_per_cm3": 6.0, "volume_Å3_per_atom": 10.8, "magnetic_order": "antiferromagnetic", "kind_of_order_is_decided_in_this_method": true, "net_moment_μB_per_formula_unit": 0.0, "formation_energy_with_spin_orbit_eV_per_atom": -0.964, "band_gap_with_spin_orbit_eV": 1.26, "dimensions_of_bonding": 3, "is_polar": false, "nearest_neighbours_Å": {"I–O": 1.89, "Ga–O": 1.97, "Co–O": 2.13}, "neighbours": {"Co": "6 O at 2.13 Å [CoO₆ octahedron]", "Ga": "6 O at 1.97 Å [GaO₆ octahedron, angles 81 to 95°]", "I": "6 O at 1.89 Å [IO₆ octahedron, angles 85 to 93°]", "O": "1 I at 1.89 Å, 1 Ga at 1.97 Å and 1 Co at 2.13 Å"}, "shortest_distances_of_other_pairs_Å": {"Co–Ga": 3.66}, "lowest_mixture_of_other_formulas": [{"formula": "Ga(IO3)3", "space_group": "P6_3", "share_of_atoms": 0.481, "formation_energy_eV_per_atom": -0.623, "structure_is_from": "the Materials Project"}, {"formula": "CoO2", "space_group": "Pnnm", "share_of_atoms": 0.333, "formation_energy_eV_per_atom": -1.12, "structure_is_from": "our own calculations"}, {"formula": "Ga2O3", "space_group": "C2/m", "share_of_atoms": 0.185, "formation_energy_eV_per_atom": -2.087, "structure_is_from": "the Materials Project"}], "energy_above_that_mixture_meV_per_atom": 86}, "notes_on_the_results": {"notes": ["Through its 6 O, Co shares corners with 6 Ga and 6 I. Through its 6 O, Ga shares edges with 3 I, and corners with 6 Co. Through its 6 O, I shares edges with 3 Ga, and corners with 6 Co.", "The formation energy is relative to ferromagnetic fcc Co (lower in r²SCAN than its usual form), α-Ga, solid I₂ and O₂ molecules.", "The band gap is indirect, from M to Γ. The least direct gap lies at Γ.", "Without a U, the gap in r²SCAN of a compound with moments on an open d shell can be several times too narrow."]}, "run_times": {"relaxation_and_ground_state": ["The learned potential PET-OMat, first guess at the structure, which DFT may not use (18 atoms): 12 s on 4 vCPUs (AMD EPYC).", "r²SCAN single point, 7 runs (18 atoms): from 11 s (75 k-points, light settings) to 20 s (108 k-points, spin-polarised, light settings) on 4 vCPUs (Intel Xeon), summing to 1.9 min.", "r²SCAN single point, 7 runs (spin-polarised): from 7 s (18 atoms, 320 k-points) to 26 s (72 atoms, 24 k-points, light settings) on 16 vCPUs, summing to 2.1 min.", "r²SCAN relaxation (18 atoms, 48 k-points, spin-polarised, 6 steps): 11 s on 16 vCPUs (Intel Xeon).", "r²SCAN single point with band energies, 2 runs (18 atoms, 320 k-points, spin-polarised): 18 s (bands at 14 k-points) and 29 s (bands at 72 k-points) on 16 vCPUs (Intel Xeon).", "r²SCAN single point with band energies (18 atoms, 48 k-points, bands at 13 k-points, spin-polarised): 22 s on 4 vCPUs (Intel Xeon).", "r²SCAN+SOC single point with band energies (18 atoms, 48 k-points, bands at 13 k-points): 23 s on 16 vCPUs (Intel Xeon).", "Together these used 65 vCPU-minutes."]}}